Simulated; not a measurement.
{"formula": "Ru5Al4Ge", "space_group": "P4/mmm", "property": "relaxed structure and formation energy", "method": {"name": "r²SCAN", "program": "dft", "known_error": "On alloys and other crystals with few anions or none in our tests, it missed measured formation enthalpies by 0.05 eV per atom and volumes by 1.5% on average. Its competing phases and elements may have used one too. Put on one zero, their energies agreed within 0.13 meV per atom in nine of ten, but about one magnetic run in fifty ended in another state."}, "notes": ["A learned potential took the relaxation's first steps, and DFT finished it. No distortion of lower symmetry was looked for, except any that an order of spins or orbitals brings, so the crystal may be unstable against one.", "The hull is built from a list of measured and predicted phases of these elements, in the same method. Most of those were relaxed by a learned potential and then loosely by DFT, which in a few left the potential's cell as it was.", "In our tests the cohesive energies of 22 transition metals missed by 0.4 eV per atom on average, and a compound carries its elements' errors in proportion.", "The states at the Fermi level are averaged over about 0.1 eV.", "A label such as Ru1 counts that element's sites, in the structure's order.", "The formation energy is relative to hcp Ru, fcc Al and diamond Ge.", "Our list of phases has no other structure of this formula, so none was compared."], "values": {"formation_energy_eV_per_atom": -0.63, "energy_above_hull_meV_per_atom": 21, "cohesive_energy_eV_per_atom": 5.6, "band_gap_eV": 0.0, "states_at_fermi_level_per_eV_per_atom": 0.68, "unenhanced_sommerfeld_coefficient_mJ_per_K2_per_mol_of_atoms": 1.6, "density_g_per_cm3": 8.57, "volume_Å3_per_atom": 13.29, "magnetic_order": "none", "dimensions_of_bonding": 3, "is_polar": false, "nearest_neighbours_Å": {"Ru–Al": 2.56, "Ru–Ge": 2.56}, "neighbours": {"Ru1": "8 Al at 2.58 Å and 6 Ru (2 at 2.98 and 4 at 2.99 Å)", "Ru2": "8 Al (4 at 2.56 and 4 at 2.59 Å) and 6 Ru (1 at 2.98, 4 at 2.99 and 1 at 3.02 Å)", "Ru3": "4 Ge at 2.56 Å, 4 Al at 2.63 Å and 6 Ru (1 at 2.90, 4 at 2.99 and 1 at 3.02 Å)", "Al1": "8 Ru (4 at 2.58 and 4 at 2.59 Å) and 6 Al (1 at 2.95, 1 at 2.97 and 4 at 2.99 Å)", "Al2": "8 Ru (4 at 2.56 and 4 at 2.63 Å), 5 Al (1 at 2.95 and 4 at 2.99 Å) and 1 Ge at 3.02 Å", "Ge": "8 Ru at 2.56 Å, 4 Ge at 2.99 Å and 2 Al at 3.02 Å"}, "lowest_mixture_of_other_formulas": [{"formula": "Ru6Al5Ge", "space_group": "Cmmm", "share_of_atoms": 0.8, "formation_energy_eV_per_atom": -0.664, "structure_is_from": "Alexandria"}, {"formula": "Ru3Al2Ge", "space_group": "Cmmm", "share_of_atoms": 0.2, "formation_energy_eV_per_atom": -0.599, "structure_is_from": "Alexandria"}], "energy_above_that_mixture_meV_per_atom": 21}, "structure": {"cell": {"a": 2.987, "c": 14.906}, "sites": [["Ru", "1a", 0, 0, 0], ["Ru", "2g", 0, 0, 0.1999], ["Ru", "2g", 0, 0, 0.4029], ["Al", "2h", 0.5, 0.5, 0.0995], ["Al", "2h", 0.5, 0.5, 0.2974], ["Ge", "1d", 0.5, 0.5, 0.5]], "relaxed_in": "r²SCAN", "before_relaxation": {"source": "a calculated one from the Alexandria database", "space_group": "P4/mmm", "cell": {"a": 3.015, "c": 15.014}, "sites": [["Ru", "1a", 0, 0, 0], ["Ru", "2g", 0, 0, 0.1996], ["Ru", "2g", 0, 0, 0.4025], ["Al", "2h", 0.5, 0.5, 0.1], ["Al", "2h", 0.5, 0.5, 0.2975], ["Ge", "1d", 0.5, 0.5, 0.5]]}}, "notes_on_the_results": {"notes": ["The relaxed crystal is itself among the listed phases, one from Alexandria.", "No lower state came from starting with parallel or opposed spins."]}, "run_times": {"relaxation_and_ground_state": ["The learned potential PET-MAD, first guess at the structure, which DFT may not use (10 atoms): 15 s on 4 vCPUs (Intel Xeon).", "r²SCAN single point, 7 runs (10 atoms): from 9 s (288 k-points, light settings) to 20 s (288 k-points, spin-polarised, light settings) on 4 vCPUs (AMD EPYC), summing to 1.8 min.", "r²SCAN single point, 4 runs (20 atoms, 144 k-points, spin-polarised, light settings): 12 to 23 s each on 16 vCPUs (AMD EPYC), summing to 64 s.", "r²SCAN relaxation (10 atoms, 324 k-points, 4 steps): 6 s on 16 vCPUs (AMD EPYC).", "r²SCAN single point with band energies (10 atoms, 324 k-points, bands at 169 k-points): 8 s on 16 vCPUs (AMD EPYC).", "Together these used 29 vCPU-minutes."]}}